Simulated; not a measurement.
{"formula": "TlBiMnCl6", "space_group": "P-31c", "property": "relaxed structure and formation energy", "method": {"name": "r²SCAN+U+rVV10 (U = 1.7 eV on Mn)", "program": "dft", "known_error": "On oxides and halides with a U in our tests, it missed measured formation enthalpies by 0.03 eV per atom and volumes by 2% on average. Its competing phases and elements may have used any of our builds. Put on one zero, their energies agreed within 0.13 meV per atom in nine of ten, but about one magnetic run in fifty ended in another state."}, "notes": ["A learned potential took the relaxation's first steps, and DFT finished it. No distortion of lower symmetry was looked for, except any that an order of spins or orbitals brings, so the crystal may be unstable against one.", "The values with spin–orbit coupling rest on a further run, with no atom moved and the spins started along c. All the others leave it out. In our tests on four compounds of Pb, formation energies lay 0.12 eV per atom below measured enthalpies on average without the coupling, and 0.03 below with it.", "The hull is built from a list of measured and predicted phases of these elements, in the same method. Most of those were relaxed by a learned potential and then loosely by DFT, which in a few left the potential's cell as it was.", "The energies of the metals with a U, and of O₂, F₂ and Cl₂, each have a shift that is fitted to measured formation enthalpies.", "Our list of phases has no other structure of this formula, so none was compared.", "Its gap is called direct or indirect in the zone of the magnetic cell, which is twice as large as the crystal's primitive cell and folds its bands.", "In our tests on five chlorides and bromides, the gap in r²SCAN with a U was up to 1.5 eV too narrow.", "With spin–orbit coupling a gap in r²SCAN+U+rVV10 is usually too narrow, so it needn't be nearer the real one than the gap without.", "r²SCAN+U+rVV10 can choose the wrong magnetic order, or give one to a crystal that really has none."], "caution": "Some of these results are doubtful; see the notes after them.", "values": {"formation_energy_eV_per_atom": -1.307, "energy_above_hull_meV_per_atom": 29, "band_gap_eV": 3.72, "gap_is_direct": false, "least_direct_gap_eV": 3.81, "density_g_per_cm3": 4.17, "volume_Å3_per_atom": 30.15, "magnetic_order": "antiferromagnetic", "kind_of_order_is_decided_in_this_method": false, "net_moment_μB_per_formula_unit": 0.0, "formation_energy_with_spin_orbit_eV_per_atom": -1.237, "band_gap_with_spin_orbit_eV": 2.69, "dimensions_of_bonding": 3, "is_polar": false, "nearest_neighbours_Å": {"Mn–Cl": 2.55, "Bi–Cl": 2.72, "Tl–Cl": 3.15}, "neighbours": {"Tl": "6 Cl at 3.15 Å [TlCl₆ octahedron]", "Bi": "6 Cl at 2.72 Å [BiCl₆ octahedron, angles 79 to 97°]", "Mn": "6 Cl at 2.55 Å [MnCl₆ octahedron, angles 86 to 97°]", "Cl": "1 Mn at 2.55 Å, 1 Bi at 2.72 Å (Mn–Cl–Bi 98°) and 1 Tl at 3.15 Å"}, "shortest_distances_of_other_pairs_Å": {"Bi–Mn": 3.96}, "lowest_mixture_of_other_formulas": [{"formula": "Tl2BiCl5", "space_group": "Pnma", "share_of_atoms": 0.444, "formation_energy_eV_per_atom": -1.206, "structure_is_from": "Alexandria"}, {"formula": "MnCl2", "space_group": "R-3m", "share_of_atoms": 0.333, "formation_energy_eV_per_atom": -1.635, "structure_is_from": "the Materials Project"}, {"formula": "BiCl3", "space_group": "Cmc2_1", "share_of_atoms": 0.222, "formation_energy_eV_per_atom": -1.146, "structure_is_from": "our own calculations"}], "energy_above_that_mixture_meV_per_atom": 29}, "structure": {"cell": {"a": 6.865, "c": 13.297}, "sites": [["Tl", "2b", 0, 0, 0], ["Bi", "2c", "1/3", "2/3", 0.25], ["Mn", "2d", "2/3", "1/3", 0.25], ["Cl", "12i", 0.0191, 0.3839, 0.637]], "relaxed_in": "r²SCAN+U+rVV10 (U = 1.7 eV on Mn)", "before_relaxation": {"source": "a calculated one from the Alexandria database", "space_group": "P-31c", "cell": {"a": 6.925, "c": 14.002}, "sites": [["Tl", "2b", 0, 0, 0], ["Bi", "2c", "1/3", "2/3", 0.25], ["Mn", "2d", "2/3", "1/3", 0.25], ["Cl", "12i", 0.0206, 0.3832, 0.6433]]}}, "notes_on_the_results": {"notes": ["The lowest orders that were compared lie within 1 meV per magnetic atom of each other, so in this method the crystal would order only below about 10 K, if at all, unless other pairs of spins couple more strongly.", "Through its 6 Cl, Tl shares corners with 6 Bi and 6 Mn. Through its 6 Cl, Bi shares edges with 3 Mn, and corners with 6 Tl. Through its 6 Cl, Mn shares edges with 3 Bi, and corners with 6 Tl.", "The formation energy is relative to hcp Tl, rhombohedral Bi, Mn's fitted energy and Cl₂'s fitted energy.", "The relaxed crystal is itself among the listed phases, one from Alexandria.", "The magnetic order is undecided, since the lowest states are too close to rank with confidence.", "The gap depends on the order: in r²SCAN+U+rVV10 and on the same k-points, another state, with a net moment of 5.0 μB per formula unit, has a gap that is 0.20 eV narrower.", "Occupations of the d shells' natural orbitals, out of 1 for each spin, with U = 1.7 eV on Mn: Mn, majority 1.00 × 3, 0.99 × 2 and minority 0.09 × 2, 0.02 × 3.", "Its band edges weren't searched for again with spin–orbit coupling, so its gap with that may be too wide."]}, "run_times": {"relaxation_and_ground_state": ["The learned potential PET-OMat, first guess at the structure, which DFT may not use (18 atoms): 11 s on 4 vCPUs (AMD EPYC).", "r²SCAN+U+rVV10 single point, 3 runs (18 atoms, 32 k-points, spin-polarised): from 26 s to 33 s (light settings) on 4 vCPUs (Intel Xeon), summing to 90 s.", "r²SCAN+U+rVV10 single point, 4 runs (36 atoms, 16 k-points, spin-polarised, light settings): 15 to 28 s each on 16 vCPUs (Intel Xeon), summing to 90 s.", "r²SCAN+U+rVV10 relaxation, 4 runs (spin-polarised): from 16 s (18 atoms, 75 k-points, 2 steps) to 78 s (36 atoms, 54 k-points, 2 steps) on 16 vCPUs (Intel Xeon), summing to 2.5 min.", "r²SCAN+U+rVV10 single point with band energies, 4 runs (36 atoms, spin-polarised): from 80 s (6 k-points, bands at 16 k-points) to 3.8 min (54 k-points, bands at 57 k-points) on 16 vCPUs (Intel Xeon), summing to 12 min.", "r²SCAN+U+rVV10+SOC single point with band energies (36 atoms, 6 k-points, bands at 16 k-points): 96 s on 16 vCPUs (Intel Xeon).", "Together these used 4.8 vCPU-hours."]}}